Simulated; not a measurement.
{"formula": "Pd4AuSn", "space_group": "C2/m", "property": "Mössbauer parameters", "of": {"nucleus": "197Au"}, "method": {"name": "r²SCAN", "program": "dft", "known_error": "Those of linear gold(I) were 11 to 38% too small, and those of square-planar gold(III) up to 1.9 mm/s off, most of all where the measured one is near zero."}, "notes": ["Spin–orbit coupling is left out, which can move the gradients at and beside Au and Sn. In our tests it moved some heavy elements' by next to nothing, and Bi's in Bi₂Se₃ by over half."], "values": {"sites": {"Au": {"isomer_shift_mm_per_s": null, "quadrupole_splitting_mm_per_s": 1.29, "Vzz_1e21_V_per_m2": 12.1, "asymmetry": 0.16, "Vzz_axis": "towards a neighbouring Sn"}}}, "structure": {"cell": {"a": 4.871, "b": 8.514, "c": 4.847, "beta": 106.2}, "sites": [["Pd", "4g", 0, 0.3349, 0], ["Pd", "4h", 0, 0.1658, 0.5], ["Au", "2a", 0, 0, 0], ["Sn", "2d", 0, 0.5, 0.5]], "relaxed_in": "r²SCAN", "starting_structure": "a calculated one from the Alexandria database"}, "ground_state": {"method": "r²SCAN", "program": "dft", "energy_above_hull_meV_per_atom": 42, "magnetic_order": "none"}, "notes_on_the_results": {"notes": ["The parameters are for atoms at rest. Velocities are for the γ ray of 77.3 keV. The splitting has the sign of eQVzz, for the ground level's tabulated quadrupole moment Q of +547 mb (Stone, IAEA, INDC(NDS)-0833, 2021).", "At Au the isomer shift comes out as +1.05 mm/s.", "By Löwdin's projections in the DFT code, Au's d orbitals hold 9.70 electrons, and dxy + dx²−y² − (dxz + dyz)/2 − dz² is +0.04, with z along the axis of Vzz. These counts move charge from anions to cations, so they compare only between sites with like neighbours, and to about 0.03 electron. A positive imbalance makes Vzz more positive, but uneven p orbitals, which aren't counted, often outweigh it.", "The isomer shift is against a source in Pt, from the density at the nucleus by a straight line that is fitted to the measured shifts of 12 sites. It misses those by nearly a fifth of their range, so the shift isn't given as a value."]}, "run_times": {"this_property": ["r²SCAN single point with electric field gradients (6 atoms, 4,500 k-points): 49 s on 16 vCPUs (Intel Xeon).", "r²SCAN single point with electric field gradients on a coarser k-mesh as a check (6 atoms, 13×13×13 k-mesh): 2.0 min on 4 vCPUs (Intel Xeon).", "r²SCAN single point (6 atoms, 10×10×10 k-mesh): 35 s on 4 vCPUs (AMD EPYC).", "Together these used 23 vCPU-minutes."]}}